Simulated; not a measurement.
{"formula": "ScAgAl2", "space_group": "P4/mmm", "property": "orbital make-up of the electronic states", "method": {"name": "r²SCAN, with Löwdin's projections of the states", "program": "our DFT code", "known_error": "In our tests on 61 crystals, our DFT code and VASP agreed within 0.05 eV on a centre and 1 point on a share nine times in ten, but another choice of orbitals often changes a share by 10 to 60% of itself, and typically moves a centre by 0.1 eV, or by 0.3 for an early metal's d and 0.7 for a metal's p."}, "notes": ["Our DFT code projects the states on free atoms' orbitals, made orthogonal by Löwdin's method, and our own script averages over energy, so counts and shares are approximate.", "A shell's centre is the mean energy of the middle 80% of its filled states, over all its element's atoms, and its marks are the means around their 10% and 90% points. Its count includes its share of the bonds, so a formally empty shell has one too.", "Energies are from the Fermi level, and states are counted down to −12 eV, or −17 for Sc 3d and Al 3p. A shell may have gaps between its marks, so its centre is a mean and needn't be a level. Weight in a distant band can pull a mark far out, and the centre too.", "Densities of states are of both spins, and are converged to about 5%, except beside narrow peaks and in dips. Those at the Fermi level are averaged over about 0.1 eV, so beside a steep edge they take in its tail.", "The rest of the states lies in shells that aren't named, such as most elements' outer s, or in no orbital, as between the atoms. Most metals' empty p shells aren't projected on, so their neighbours' counts and shares take in part of that weight.", "The d shell of Sc is wide enough to take in part of the neighbours' states, so its weight in the filled states and at the Fermi level can be too high."], "values": {"filled_shells": {"Sc 3d": {"electrons_per_atom": 2.1, "centre_eV": -1.67, "lower_mark_eV": -5.5, "upper_mark_eV": -0.2}, "Ag 4d": {"electrons_per_atom": 9.7, "centre_eV": -5.42, "lower_mark_eV": -6.1, "upper_mark_eV": -4.2}, "Al 3p": {"electrons_per_atom": 2.4, "centre_eV": -2.98, "lower_mark_eV": -6.7, "upper_mark_eV": -0.5}}, "states_at_the_fermi_level_per_eV_per_atom": 0.42, "mean_states_per_eV_per_atom_in_ranges_from_the_fermi_level": {"−1.5 to 0 eV": 0.54, "−0.3 to 0 eV": 0.49, "0 to 0.3 eV": 0.41, "0 to 1.5 eV": 0.37}, "shares_at_the_fermi_level_percent": {"Sc 3d": 48, "Al 3p": 33, "Ag 4d": 6, "the rest": 13}, "states_at_the_fermi_level_per_eV_per_atom_of_its_element": {"Sc 3d": 0.8, "Ag 4d": 0.095, "Al 3p": 0.28}}, "structure": {"cell": {"a": 4.136, "c": 4.118}, "sites": [["Sc", "1a", 0, 0, 0], ["Ag", "1c", 0.5, 0.5, 0], ["Al", "2e", 0, 0.5, 0.5]], "relaxed_in": "r²SCAN", "starting_structure": "a calculated one from the Alexandria database"}, "ground_state": {"method": "r²SCAN", "program": "our DFT code", "energy_above_hull_meV_per_atom": 57, "magnetic_order": "none"}, "notes_on_the_results": {"notes": ["Within 1.5 eV of the Fermi level the density of states, per eV and atom and averaged over about 0.1 eV, is highest (0.66) at −0.70 eV. Within 1.5 eV of the Fermi level it is lowest (0.27) at the upper end of that range.", "The remaining notes are on the crystal's structure and ground state.", "Another structure of this formula, one from Alexandria in space group Pnma, lies 38 meV per atom below the crystal."]}, "run_times": {"this_property": ["Our DFT code, r²SCAN single point with density of states (4 atoms, 9×9×9 k-mesh, 16×16×16 k-mesh for the density of states): 23 s on 4 vCPUs (Intel Xeon)."]}}